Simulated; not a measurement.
{"formula": "Gd7RuI12", "space_group": "R-3", "property": "refractive index and optical absorption", "method": {"name": "r²SCAN+rVV10 by independent particles, moved to HSE06's gap, without excitons, local fields, phonons or spin–orbit coupling", "program": "dft", "known_error": "In our test on PbTe, whose gap spin–orbit coupling nearly closes, this method falsely made it a solar cell of 28% efficiency."}, "notes": ["Spin–orbit coupling, which is left out, may change the gap and this spectrum.", "The onsets share the error of HSE06's gap. In our one test on a magnet of a 4d or 5d metal HSE06's gap was about 2 eV wider than the measured one, and in 44 magnetic insulators of 3d metals it missed by 0.7 eV on average.", "The remaining notes are on the crystal's structure and ground state.", "The ground state's band edges weren't searched for again with spin–orbit coupling, so its gap with that may be too wide. The ground state's two gaps alone don't show whether spin–orbit coupling has inverted the bands.", "Without a U, the gap in r²SCAN+rVV10 of a compound with moments on an open d shell can be several times too narrow.", "With spin–orbit coupling a gap in r²SCAN+rVV10 is usually too narrow, unless the bands are inverted, so it needn't be nearer the real one than the gap without.", "The magnetic orders were compared without spin–orbit coupling, which is strong on Ru, and can change which is lowest.", "r²SCAN+rVV10 can choose the wrong magnetic order, or give one to a crystal that really has none."], "caution": "Some of these results are doubtful; see the notes after them.", "values": {"refractive_index_at_long_wavelengths": 3.0, "electronic_permittivity": 9.17, "refractive_index_at_589_nm": 2.39, "refractive_index_at_589_nm_by_polarisation": {"across c": 2.49, "along c": 2.19}, "birefringence_at_long_wavelengths": 0.84, "birefringence_at_589_nm": 0.322, "abbe_number": null, "onset_of_direct_absorption_at_1_per_μm_eV": 0.56, "onset_above_band_gap_eV": 0.08, "onset_of_direct_absorption_at_10_per_μm_eV": 0.91, "direct_absorption_at_589_nm_per_μm": 4.3, "efficiency_of_an_ideal_solar_cell_0.5_μm_thick_by_direct_absorption_percent": 13.2}, "structure": {"cell": {"a": 15.578, "c": 10.533}, "sites": [["Gd", "3a", 0, 0, 0], ["Gd", "18f", 0.0441, 0.1574, 0.3491], ["Ru", "3b", 0, 0, 0.5], ["I", "18f", 0.0208, 0.5876, 0.1628], ["I", "18f", 0.0532, 0.1888, 0.8426]], "relaxed_in": "r²SCAN+rVV10", "starting_structure": "a calculated one from the Open Quantum Materials Database"}, "ground_state": {"method": "r²SCAN+rVV10", "program": "dft", "energy_above_hull_meV_per_atom": 0, "magnetic_order": "antiferromagnetic", "kind_of_order_is_decided_in_this_method": false}, "notes_on_the_results": {"notes": ["Spin–orbit coupling takes much of r²SCAN+rVV10's gap, so this spectrum, which lacks it, may be far from the real one.", "Every transition is moved up by 0.30 eV, which makes the least direct gap 0.54 eV, as in HSE06. The band gap in HSE06 is 0.48 eV, and without phonons nothing is absorbed between the two.", "The transition across r²SCAN+rVV10's least direct gap is weak: its Kane energy 2|p|²/m is 0.05 eV, as a mean over polarisations (0.00 across c and 0.14 along c). That is summed over the 2 transitions within about 0.03 eV of the lowest. The first transition at that point whose mean Kane energy is 1 eV or more lies 2.93 eV higher.", "The polarisations' onsets lie close together: their spread, from where one reaches 1 per μm to where all do, is 0.07 eV.", "Up to 8 eV, the mean ε₂, smoothed by 0.1 eV, has 5 peaks, of which the lowest in energy and the most prominent are 6.7 at 0.9 eV, 2.1 at 2.4 eV, 7.5 at 4.5 eV and 6.7 at 7.0 eV.", "Light of 589 nm lies above the direct gap, so the index there is the real part of a complex one, which we haven't tested and which can change fast with the wavelength. The mean index rises by 0.0477 from 656 to 486 nm, for an Abbe number of 29.3, which doesn't count, since the crystal absorbs at or near those wavelengths.", "The mean indices, the absorption, its onsets and the efficiency are from n and k averaged over the three principal polarisations, whose permittivities are the eigenvalues of the complex tensor. The electronic permittivity is the mean of those eigenvalues in the static limit, and so needn't be the mean index squared. At 589 nm the three polarisations have indices of 2.19, 2.48 and 2.50, and coefficients 4πk/λ of 3.2, 3.9 and 5.9 per μm. Where the polarisations differ much, a real film or powder can be far from their mean, depending on its grains' size and orientation.", "Sunlight (AM1.5G) offers 66.8 mA/cm² above the band gap of 0.48 eV, of which a film 500 nm thick on a mirror, with no reflection at its front, absorbs 64.2 by direct transitions. With only the radiative loss of a perfect absorber with that gap, a film's efficiency would be 13.2%. That is as uncertain as the absorption near the edge.", "The shift exceeds the gap that it corrects, so the strength of the absorption near the edge is uncertain. Where that absorption is strong, the index is uncertain too, even at long wavelengths. In a magnet one shift for all transitions is crude, and those within an ion's own shell, which colour many such crystals, are missing. Its magnetic order, with its orbitals, has less symmetry than the given structure, and so adds to any difference between polarisations. Domains, or warmth, would average that part out. If p, d or f levels of I form a band edge, spin–orbit coupling mixes them, which can brighten a weak or forbidden transition, though not one that parity forbids. r²SCAN+rVV10 misplaces the f levels of Gd, so the transitions from or to them are unreliable.", "The order of its spins splits polarisations that the given structure makes alike, so the spread of the onsets is unsure, and the birefringence may owe something to that order."]}, "run_times": {"this_property": ["HSE06 single point with band energies, 3 runs (40 atoms, 4 k-points, spin-polarised): from 4.0 min (bands at 3 k-points) to 8.2 min (bands at 8 k-points) on 32 vCPUs (AMD EPYC), summing to 16 min.", "PBEsol+U single point, 4 runs (40 atoms, 4 k-points, spin-polarised): 22 to 30 s each on 16 vCPUs (AMD EPYC), summing to 1.8 min.", "PBEsol+U search for the lowest filling of the orbitals (40 atoms, 4 k-points, spin-polarised, light settings): 62 s on 16 vCPUs (AMD EPYC).", "r²SCAN+rVV10 single point with independent-particle optics (40 atoms, 32 k-points, 772 bands, k·p interpolation between the k-points, spin-polarised): 17 min on 16 vCPUs (AMD EPYC).", "r²SCAN+rVV10 single point with independent-particle optics (40 atoms, 32 k-points, 1 k-point for the optics, 232 empty bands, spin-polarised): 58 min on 16 vCPUs (AMD EPYC).", "Together these used 29 vCPU-hours."]}}